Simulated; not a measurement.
{"formula": "MoPt2", "space_group": "Immm", "property": "core-level shift in X-ray photoemission", "of": {"line": "Pt 4f", "reference": "platinum, in space group 225"}, "method": {"name": "r²SCAN without spin–orbit coupling, with a core electron lifted to the Fermi level on one atom in a supercell of 27 atoms, and the valence electrons relaxed (ΔSCF). Our own script subtracts the reference crystal's result", "program": "VASP 6.6.1", "known_error": "In our tests on 43 lines of metals it missed the measured shifts by 0.3 eV on average, and Pd's and Pt's in intermetallics were about 0.6 too high."}, "notes": ["A positive shift is a higher binding energy than the reference's. The initial-state part is from the level's depth in the ground state, and the screening part is positive where the hole is screened less well than in the reference. Satellites, vibrations and surfaces are left out.", "The level's depth is from the crystal's own cell, and the screening part from two runs of the supercell with the same settings, with the hole and without. There the hole's atom is a species of its own, and the others may have softer PAW files.", "The reference was calculated at its measured structure."], "structure": {"cell": {"a": 2.761, "b": 3.952, "c": 8.308}, "sites": [["Mo", "2a", 0, 0, 0], ["Pt", "4i", 0, 0, 0.3367]], "relaxed_in": "r²SCAN", "starting_structure": "a calculated one from the Materials Project"}, "values": {"binding_energy_from_the_fermi_level_eV": 72.01, "binding_energy_shift_eV": 0.94, "initial_state_part_eV": 0.51, "screening_part_eV": 0.42, "counted_from": "the Fermi level", "reference_counted_from": "the Fermi level"}, "ground_state": {"method": "r²SCAN", "program": "our DFT code", "energy_above_hull_meV_per_atom": 0, "magnetic_order": "none"}, "run_times": {"this_property": ["VASP, r²SCAN ground state with its core levels, 2 runs: 17 s (1 atom, 24×24×24 k-mesh) and 1.8 min (3 atoms, 4,608 k-points) on 16 vCPUs (AMD EPYC).", "VASP, r²SCAN ΔSCF core-level binding energy from a ground state and a core-hole run, 2 runs (27 atoms): 4.8 min (4×4×4 k-mesh) and 7.6 min (72 k-points) on 16 vCPUs (AMD EPYC).", "Together these used 3.9 vCPU-hours.", "Its runs, timed or not, include those on its reference."]}}